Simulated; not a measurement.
{"formula": "Ni5Ru", "space_group": "Cmmm", "property": "magnetic ground state among collinear orders", "method": {"name": "r²SCAN", "program": "dft", "known_error": "On metals of V to Ni other than oxides and halides in our tests, it told rightly whether a magnet has a net moment or is an antiferromagnet in 82 of 96, made strong magnets' net moments 14% too large on average, and gave moments to 13 of 22 that have no magnetic order. Its competing phases and elements may have used any of our builds. Put on one zero, their energies agreed within 0.13 meV per atom in nine of ten, but about one magnetic run in fifty ended in another state."}, "notes": ["The moments are spins alone, and a site's is that within a sphere whose radius is about 0.4 of its atom's shortest bond.", "A label such as Ni1 counts that element's sites, in the structure's order.", "Moments that are too large can reverse the polarisation's sign, as they do in iron.", "In our tests r²SCAN made most magnetic metals' net moments too large, a few by over half. A weak moment can be several times too large, and even a large one may not be real."], "caution": "Some of these results are doubtful; see the notes after them.", "structure": {"cell": {"a": 3.574, "b": 10.601, "c": 3.564}, "sites": [["Ni", "2a", 0, 0, 0], ["Ni", "4i", 0, 0.3302, 0], ["Ni", "4j", 0, 0.1669, 0.5], ["Ru", "2c", 0.5, 0, 0.5]], "relaxed_in": "r²SCAN", "starting_structure": "a calculated one from the Alexandria database"}, "values": {"magnetic_order": "ferromagnetic", "kind_of_order_is_decided_in_this_method": true, "net_moment_μB_per_formula_unit": 5.69, "magnetisation_T": 0.98, "site_moments_μB": {"Ni1": 0.89, "Ni2": 0.86, "Ni3": 0.89, "Ru": 1.6}, "spin_polarisation_at_fermi_level_percent": -63, "list_of_orders": [{"order": "parallel spins", "energy_meV_per_magnetic_atom": 0}, {"order": "spins opposed in all of the Ni2–Ni2 pairs at 2.47 Å, all of the Ni2–Ni3 pairs at 2.48 Å, all of the Ni3–Ni3 pairs at 2.51 Å and none of the Ni1–Ni3 pairs at 2.51 Å", "energy_meV_per_magnetic_atom": 55}, {"order": "spins opposed in none of the Ni2–Ni2 pairs at 2.47 Å, half of the Ni2–Ni3 pairs at 2.48 Å and none of the Ni3–Ni3 pairs at 2.51 Å (0.2 to 0.6 μB on only 4/5 of the Ni and 0.7 μB on Ru)", "energy_meV_per_magnetic_atom": 76}]}, "ground_state": {"method": "r²SCAN", "program": "dft", "energy_above_hull_meV_per_atom": 63}, "notes_on_the_results": {"notes": ["By their coarse meshes of k-points, the list's energies can be several meV off.", "The polarisation is averaged over about 0.1 eV, and is negative since it favours the minority spin.", "This is the lowest state found from 30 collinear starts. The list's distances and energies, per Ni or Ru atom, are from rougher runs with fewer k-points, on the structure relaxed from parallel spins. With the two compared states relaxed and with the full k-points, the best other state lies 53 meV per Ni or Ru atom higher. The list leaves out further states, from +82 up.", "The ground state leaves out spin–orbit coupling, which is strong on Ru, and can change or remove the moments, and with them the order and any gap."]}}